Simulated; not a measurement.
{"material": "amorphous La₀.₈Mg₀.₂O₁.₄ on Ga₂AsSb", "family": "amorphous insulators on silicon, germanium and other cubic channels", "design": {"channel": "Ga2AsSb", "host": "La", "guest": "Mg", "share": 0.2, "nitrogen": 0}, "what": "one cell of amorphous La₀.₈Mg₀.₂O₁.₄", "formula": "La32Mg8O56", "method": "Quenched from the melt with the learned potential PET-MAD, which also gave the vibrations, and relaxed with its cell in r²SCAN (our DFT code). The gap with vibrations is from one snapshot, so its difference from the gap at rest is noisy. A gap is at Γ. It passes over one filled level for every 20 anions, and up to as many empty ones that are spread over fewer than ten atoms. The optical permittivity is from r²SCAN in VASP.", "check_against_measurements": {"summary": "This method failed its check, against internal photoemission from one group on 12 channels and photoemission from seven groups on silicon. Between channels, a change in the insulator's conduction edge over the channel's valence edge was 0.68 eV off (root mean square), where 0.5 was allowed and predicting no change gives 0.70. A change of insulator was 0.69 eV off for electrons, against 0.64, and 0.87 for holes, against 0.92. Without silica, both were about twice as far off as predicting no change. Against internal photoemission, the conduction edges of insulators other than silica lay 0.5 eV too low on silicon, on average, and 0.5 eV too high on germanium. Barriers for holes were 0.7 eV too high on average, and Al₂O₃'s and HfO₂'s on silicon 0.9 to 2.3 eV too high. Nine of the alloy channels weren't compared, SiGe among them. The channel's gap, which the barrier for electrons subtracts, is unchecked, as are the density, the permittivity and the bonds.", "properties": {}}, "caveats": ["By our own rule, a cell is partly crystallised if its cations' strongest Bragg peak is over half a perfect crystal's. Glassy ones have 0.15 to 0.4 of it, and some lie between.", "The hybrid's gaps of these glasses can miss those of real films by about 2 eV either way. Silica's is 9.9 eV against a measured 8.9 (Afanas'ev and Stesmans, 2000)."], "quench_ps": 13.8, "partly_crystallised": false, "density_g_cm3": 5.506, "optical_permittivity_zz": 3.843, "gap_ev": {"r2scan": 3.738, "hse06": 4.707, "dielectric_dependent_pbe0": 5.532, "dielectric_dependent_pbe0_with_vibrations": 5.295}, "cations": {"La": {"anions_around": 6.156, "median_bond_angstrom": 2.455}, "Mg": {"anions_around": 4.25, "median_bond_angstrom": 2.005}}, "largest_force_left_ev_angstrom": 0.029, "structure_from_learned_potential": {"lattice_angstrom": [[11.805, 0.0, 0.0], [0.0, 11.805, 0.0], [0.0, 0.0, 11.805]], "sites_fractional": [["O", 0.0989, 0.722, 0.476], ["La", 0.7557, 0.1523, 0.1266], ["O", 0.1508, 0.9765, 0.5547], ["Mg", 0.2954, 0.6891, 0.1438], ["La", 0.2637, 0.1249, 0.4374], ["O", 0.0321, 0.4509, 0.2437], ["O", 0.6262, 0.2145, 0.298], ["La", 0.4534, 0.1682, 0.2044], ["O", 0.6312, 0.1351, 0.7294], ["O", 0.0645, 0.5789, 0.6898], ["O", 0.1889, 0.7587, 0.0307], ["O", 0.6687, 0.7414, 0.2686], ["O", 0.4936, 0.325, 0.8433], ["Mg", 0.6955, 0.0878, 0.3801], ["La", 0.2957, 0.9382, 0.0018], ["La", 0.4855, 0.8934, 0.4979], ["O", 0.3956, 0.0501, 0.5893], ["Mg", 0.1466, 0.8722, 0.4304], ["La", 0.7167, 0.5541, 0.2374], ["Mg", 0.9648, 0.3204, 0.3399], ["O", 0.9144, 0.1217, 0.994], ["O", 0.6197, 0.6206, 0.8182], ["La", 0.8199, 0.8336, 0.3616], ["La", 0.0253, 0.66, 0.1113], ["La", 0.1141, 0.1953, 0.8598], ["O", 0.1838, 0.1962, 0.6004], ["O", 0.7736, 0.4005, 0.739], ["O", 0.3682, 0.5651, 0.0668], ["O", 0.3737, 0.2758, 0.3574], ["O", 0.8228, 0.4388, 0.3731], ["O", 0.671, 0.9422, 0.4602], ["O", 0.4853, 0.6959, 0.5307], ["La", 0.09, 0.1115, 0.167], ["La", 0.1825, 0.686, 0.8393], ["O", 0.5682, 0.3349, 0.541], ["La", 0.9821, 0.5655, 0.4147], ["O", 0.6101, 0.5556, 0.0526], ["O", 0.7451, 0.9928, 0.2441], ["La", 0.5767, 0.8844, 0.1812], ["La", 0.2228, 0.4035, 0.2756], ["O", 0.2336, 0.3298, 0.787], ["O", 0.0949, 0.5388, 0.9539], ["O", 0.7945, 0.1514, 0.5052], ["O", 0.9063, 0.6712, 0.2733], ["La", 0.0008, 0.1148, 0.5437], ["Mg", 0.5313, 0.339, 0.3807], ["O", 0.1477, 0.9806, 0.309], ["O", 0.424, 0.3227, 0.0725], ["La", 0.257, 0.9789, 0.714], ["La", 0.7658, 0.3427, 0.5397], ["La", 0.9801, 0.7718, 0.6311], ["O", 0.0991, 0.8561, 0.7732], ["O", 0.13, 0.028, 0.9695], ["La", 0.4684, 0.231, 0.6758], ["O", 0.8274, 0.6856, 0.5158], ["La", 0.142, 0.3898, 0.6204], ["La", 0.5654, 0.9723, 0.8516], ["O", 0.2919, 0.064, 0.157], ["La", 0.7578, 0.7178, 0.9543], ["O", 0.9765, 0.331, 0.518], ["La", 0.6414, 0.434, 0.8959], ["La", 0.2989, 0.6486, 0.4497], ["O", 0.591, 0.8293, 0.9878], ["O", 0.8547, 0.7075, 0.7822], ["La", 0.28, 0.4238, 0.9481], ["La", 0.9286, 0.5159, 0.8137], ["Mg", 0.4853, 0.4711, 0.1315], ["La", 0.752, 0.9941, 0.6342], ["La", 0.9572, 0.3682, 0.0633], ["La", 0.464, 0.6778, 0.9259], ["O", 0.9748, 0.327, 0.8572], ["O", 0.9148, 0.8042, 0.0363], ["O", 0.4622, 0.996, 0.3166], ["O", 0.1982, 0.4737, 0.4574], ["La", 0.6504, 0.675, 0.6335], ["O", 0.2285, 0.6114, 0.2687], ["O", 0.3087, 0.8374, 0.41], ["La", 0.8124, 0.201, 0.8328], ["O", 0.3569, 0.8369, 0.8341], ["O", 0.7674, 0.979, 0.8462], ["O", 0.3773, 0.0916, 0.8532], ["O", 0.9153, 0.2309, 0.2098], ["La", 0.9567, 0.9434, 0.905], ["O", 0.5457, 0.4698, 0.2825], ["O", 0.5573, 0.092, 0.0359], ["O", 0.9613, 0.1034, 0.736], ["O", 0.9114, 0.9276, 0.5255], ["Mg", 0.4591, 0.2056, 0.9507], ["O", 0.6104, 0.8596, 0.68], ["O", 0.3343, 0.5729, 0.8261], ["Mg", 0.3124, 0.9279, 0.2669], ["O", 0.1226, 0.2336, 0.3361], ["O", 0.1387, 0.2821, 0.0489], ["O", 0.3839, 0.8275, 0.1514], ["O", 0.8638, 0.5557, 0.0171], ["O", 0.7595, 0.3086, 0.9962]]}, "structure_after_r2scan": {"lattice_angstrom": [[12.027, -0.069, -0.277], [-0.069, 11.86, 0.19], [-0.277, 0.19, 11.713]], "sites_fractional": [["O", 0.0997, 0.7218, 0.4698], ["La", 0.7576, 0.154, 0.1326], ["O", 0.1464, 0.9716, 0.5526], ["Mg", 0.3013, 0.6892, 0.1449], ["La", 0.2578, 0.1259, 0.4431], ["O", 0.0351, 0.4576, 0.2465], ["O", 0.6276, 0.2115, 0.3004], ["La", 0.4544, 0.1703, 0.2036], ["O", 0.6412, 0.1244, 0.7196], ["O", 0.0537, 0.5753, 0.6858], ["O", 0.1805, 0.7587, 0.0412], ["O", 0.67, 0.7395, 0.2591], ["O", 0.5204, 0.3064, 0.8338], ["Mg", 0.6894, 0.0772, 0.384], ["La", 0.2932, 0.9388, 0.0045], ["La", 0.4846, 0.8977, 0.5074], ["O", 0.3928, 0.054, 0.5937], ["Mg", 0.1518, 0.8718, 0.4275], ["La", 0.7162, 0.555, 0.2263], ["Mg", 0.9696, 0.3236, 0.3388], ["O", 0.9165, 0.1223, 0.9968], ["O", 0.6258, 0.618, 0.8054], ["La", 0.8174, 0.8303, 0.3601], ["La", 0.0162, 0.6592, 0.1115], ["La", 0.1079, 0.1961, 0.8556], ["O", 0.1702, 0.1856, 0.6261], ["O", 0.7748, 0.3991, 0.7319], ["O", 0.3696, 0.5766, 0.0556], ["O", 0.3758, 0.2711, 0.3575], ["O", 0.8221, 0.4393, 0.3658], ["O", 0.6714, 0.9268, 0.4677], ["O", 0.4895, 0.6983, 0.5296], ["La", 0.0934, 0.1166, 0.1638], ["La", 0.1769, 0.6911, 0.8513], ["O", 0.5766, 0.336, 0.5337], ["La", 0.9757, 0.5655, 0.4206], ["O", 0.6047, 0.5508, 0.0412], ["O", 0.7405, 0.9914, 0.2482], ["La", 0.5716, 0.884, 0.1792], ["La", 0.2249, 0.4052, 0.2891], ["O", 0.2349, 0.3292, 0.8028], ["O", 0.0849, 0.5389, 0.9601], ["O", 0.7936, 0.1445, 0.5064], ["O", 0.905, 0.673, 0.2721], ["La", 0.9963, 0.1125, 0.5436], ["Mg", 0.5346, 0.3371, 0.3737], ["O", 0.1568, 0.9881, 0.3096], ["O", 0.4221, 0.327, 0.0609], ["La", 0.2534, 0.9857, 0.7166], ["La", 0.7698, 0.3362, 0.5305], ["La", 0.9899, 0.7761, 0.6255], ["O", 0.096, 0.8618, 0.7796], ["O", 0.1301, 0.0339, 0.9735], ["La", 0.4859, 0.2294, 0.6633], ["O", 0.8334, 0.6804, 0.5115], ["La", 0.1401, 0.3903, 0.6314], ["La", 0.5633, 0.9771, 0.8533], ["O", 0.2953, 0.067, 0.1559], ["La", 0.7535, 0.7362, 0.9366], ["O", 0.9779, 0.3326, 0.5169], ["La", 0.6484, 0.4351, 0.8947], ["La", 0.3046, 0.6485, 0.4591], ["O", 0.5793, 0.8257, 0.9846], ["O", 0.852, 0.7238, 0.7667], ["La", 0.2641, 0.4293, 0.96], ["La", 0.9191, 0.5227, 0.8071], ["Mg", 0.4833, 0.4744, 0.1218], ["La", 0.7571, 0.9819, 0.6435], ["La", 0.959, 0.3713, 0.0605], ["La", 0.4634, 0.6724, 0.9018], ["O", 0.9747, 0.3306, 0.8523], ["O", 0.9123, 0.8034, 0.0327], ["O", 0.4693, 0.9979, 0.3208], ["O", 0.2139, 0.4669, 0.4734], ["La", 0.6607, 0.6811, 0.624], ["O", 0.258, 0.6017, 0.2766], ["O", 0.3105, 0.841, 0.4179], ["La", 0.8118, 0.2057, 0.8323], ["O", 0.3433, 0.8306, 0.8384], ["O", 0.7632, 0.9593, 0.8609], ["O", 0.3764, 0.0846, 0.8606], ["O", 0.9198, 0.2331, 0.21], ["La", 0.9587, 0.946, 0.9078], ["O", 0.5525, 0.4652, 0.2721], ["O", 0.5589, 0.0946, 0.0419], ["O", 0.946, 0.0985, 0.7361], ["O", 0.9084, 0.9264, 0.5243], ["Mg", 0.4554, 0.2077, 0.9461], ["O", 0.6029, 0.8592, 0.6915], ["O", 0.3161, 0.5734, 0.8174], ["Mg", 0.3179, 0.9333, 0.2717], ["O", 0.1219, 0.2348, 0.3471], ["O", 0.1374, 0.2873, 0.056], ["O", 0.3801, 0.8325, 0.1595], ["O", 0.8542, 0.5607, 0.005], ["O", 0.7677, 0.3095, 0.9971]]}, "run_times": ["r²SCAN and HSE06 on the channel's crystal in our DFT code (8 atoms): 91 s on 16 vCPUs (AMD EPYC).", "melt, quench and vibrations of the glass with PET-MAD, 6 runs (96 atoms): 672 to 782 s each on 4 vCPUs (Intel Xeon).", "r²SCAN relaxation of the glass in our DFT code, 6 runs (96 atoms): 94 to 1,003 s each on 16 vCPUs (AMD EPYC).", "levels of the glass in our DFT code, once with HSE06 and twice with dielectric-dependent PBE0, 6 runs (96 atoms): 298 to 543 s each on 16 vCPUs (AMD EPYC, Intel Xeon).", "melt and quench of the insulator on the channel with PET-MAD, 10 runs (232 atoms): 856 to 1,447 s each on 16 vCPUs (AMD EPYC, Intel Xeon).", "r²SCAN relaxation of the stack in our DFT code, 10 runs (232 atoms): 321 to 669 s each on 16 vCPUs (Intel Xeon)."]}